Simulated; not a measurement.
{"formula": "CrCl2", "space_group": "P2_1/c", "property": "relaxed structure and formation energy", "method": {"name": "r²SCAN+U (U = 1 eV on Cr)", "program": "dft", "known_error": "On oxides and halides with a U in our tests, it missed measured formation enthalpies by 0.03 eV per atom and volumes by 1% on average. Its competing phases and elements may have used any of our builds. Put on one zero, their energies agreed within 0.13 meV per atom in nine of ten, but about one magnetic run in fifty ended in another state."}, "notes": ["The hull is built from a list of measured and predicted phases of these elements, in the same method. Most of those were relaxed by a learned potential and then loosely by DFT, which in a few left the potential's cell as it was.", "The energies of the metals with a U, and of O₂, F₂ and Cl₂, each have a shift that is fitted to measured formation enthalpies.", "The formation energy is relative to Cr's fitted energy and Cl₂'s fitted energy.", "Its gap is called direct or indirect in the zone of the magnetic cell, which is twice as large as the crystal's primitive cell and folds its bands.", "In our tests on five chlorides and bromides, the gap in r²SCAN with a U was up to 1.5 eV too narrow.", "r²SCAN+U can choose the wrong magnetic order, or give one to a crystal that really has none.", "With a U, an order of the d orbitals can distort a crystal far more than it really does."], "caution": "Some of these results are doubtful; see the notes after them.", "values": {"formation_energy_eV_per_atom": -1.349, "energy_above_hull_meV_per_atom": 0, "band_gap_eV": 1.9, "gap_is_direct": false, "least_direct_gap_eV": 1.99, "density_g_per_cm3": 2.9, "volume_Å3_per_atom": 23.47, "magnetic_order": "antiferromagnetic", "kind_of_order_is_decided_in_this_method": true, "net_moment_μB_per_formula_unit": 0.0, "dimensions_of_bonding": 3, "is_polar": false, "nearest_neighbours_Å": {"Cr–Cl": 2.39}, "neighbours": {"Cr": "6 Cl (4 at 2.39 and 2 at 2.94 Å) [CrCl₆ octahedron, uneven bonds, angles 87 to 93°]", "Cl": "3 Cr (2 at 2.39 and 1 at 2.94 Å, the nearest two 93° apart)"}, "shortest_distances_of_other_pairs_Å": {"Cr–Cr": 3.47}, "lowest_mixture_of_other_formulas": [{"formula": "CrCl3", "space_group": "R-3", "share_of_atoms": 0.889, "formation_energy_eV_per_atom": -1.42, "structure_is_from": "the Materials Project"}, {"formula": "Cr", "share_of_atoms": 0.111}], "energy_above_that_mixture_meV_per_atom": -87}, "measured": ["Measured at an unlisted temperature, in space group Pnnm: a = 5.957 Å, b = 6.621 Å and c = 3.480 Å (Tracy et al., Acta Crystallographica 14, 927, 1961; COD 2310476). The relaxed volume is 2.6% larger. The relaxed crystal is less symmetric than the measured one: its cell's shape differs by strains of up to 1.3%, and its atoms are displaced by up to 0.04 Å.", "The measured enthalpy of formation is −1.371 eV per atom, at 298 K, by electromotive force measurements, for the crystal whose published structure has space group Pnnm (quoted by Tiwari et al., Nuclear Science and Engineering, 2023).", "The measured magnetic order is antiferromagnetic, at 4.2 K, by neutron diffraction, on a powder, for the crystal whose published structure has space group Pnnm (Cable et al., Physical Review, 1960).", "The measured melting point is 1093 K, from cooling curves, for the crystal whose published structure has space group Pnnm (quoted by Tiwari et al., Nuclear Science and Engineering, 2023).", "The measured heat capacity is 23.73 J/(K·mol of atoms), at 298 K, for the crystal whose published structure has space group Pnnm (quoted by the CRC Handbook of Chemistry and Physics, 2000).", "The measured standard entropy is 38.44 J/(K·mol of atoms), at 298.15 K, from the measured heat capacity, for the crystal whose published structure has space group Pnnm (Stout and Chisholm, The Journal of Chemical Physics, 1962).", "A measured enthalpy of formation is usually for about 298 K, and from the elements in their standard states. It includes zero-point motion and the heat that the compound and its elements take up from 0 K, which a calculated formation energy leaves out.", "A real order can be non-collinear, or repeat over a longer distance than any of the few arrangements that are calculated.", "Measured on CrCl2 (Pnnm): density 2.9 g/cm³ (298 K).", "Measured on CrCl2 (Pnnm): density 2.88 g/cm³ (298 K).", "Measured on CrCl2 (orthorhombic, Pnnm): density 2.95 g/cm³ (X-ray density, X-ray powder diffraction).", "Measured on CrCl2 (orthorhombic, Pnnm): formation enthalpy -94.5 kcal/mol (298 K).", "Measured on CrCl2 (orthorhombic, Pnnm): formation enthalpy -395.4 kJ/mol (298 K).", "Measured on CrCl2 (Pnnm): volume 23.00 Å³/atom (diffraction).", "Measured on CrCl2 (Pnnm): volume 22.88 Å³/atom (diffraction)."], "structure": {"cell": {"a": 3.472, "b": 6.046, "c": 7.521, "beta": 116.86}, "sites": [["Cr", "2a", 0, 0, 0], ["Cl", "4e", 0.3632, 0.2235, 0.8607]], "relaxed_in": "r²SCAN+U (U = 1 eV on Cr)", "before_relaxation": {"source": "a calculated one from the Open Quantum Materials Database", "space_group": "P4_2/mnm", "cell": {"a": 6.079, "c": 3.586}, "sites": [["Cr", "2a", 0, 0, 0], ["Cl", "4f", 0.3106, 0.3106, 0]]}}, "notes_on_the_results": {"notes": ["DFT reaches this structure both by itself and after a learned potential has taken the relaxation's first steps. No distortion of lower symmetry was looked for, except any that an order of spins or orbitals brings, so the crystal may be unstable against one.", "The crystal's relaxation began in space group P4_2/mnm with 6 atoms in the primitive cell, and didn't keep that symmetry.", "Through its 6 Cl, Cr shares edges with 2 Cr, and corners with 8 Cr (Cr–Cl–Cr 129 to 131°).", "Another structure of this formula, one built by analogy in space group Cmc2_1, lies 3 meV per atom below the crystal, which counts as a tie, and its volume is about 4% larger.", "Another structure of this formula, a measured one (COD 2310476) in space group Pnnm, lies 2 meV per atom above the crystal, which counts as a tie, and its volume is about 2% larger.", "The lowest calculated mixture of competing phases rests on the fitted energy of Cr, with which that metal's compounds are usually off by 0.1 eV for each of its atoms, and seldom by over 0.3. Alloys and other metal-rich compounds of Cr are left out in r²SCAN+U, and one of them might lower the mixture.", "Occupations of the d shells' natural orbitals, out of 1 for each spin, with U = 1 eV on Cr: Cr, majority 0.99 × 3, 0.97, 0.29 and minority 0.18, 0.07, 0.05, 0.04 × 2.", "The electrons with a U may settle in several states, and this is the lowest that a search found in this cell. The orbitals with a U have less symmetry than the starting structure, and the atoms were free to follow."]}, "run_times": {"relaxation_and_ground_state": ["The learned potential PET-OMat, first guess at the structure, which DFT may not use (6 atoms): 10 s on 4 vCPUs (Intel Xeon).", "r²SCAN+U single point, 37 runs (spin-polarised): from 8 s (6 atoms, 72 k-points) to 23 s (24 atoms, 15 k-points, light settings) on 4 vCPUs (Intel Xeon), summing to 8.5 min.", "r²SCAN+U single point, 4 runs (spin-polarised): from 10 s (24 atoms, 24 k-points, light settings) to 25 s (12 atoms, 128 k-points) on 16 vCPUs (Intel Xeon), summing to 61 s.", "r²SCAN+U search for the lowest filling of the orbitals, 4 runs (spin-polarised, light settings): from 5 s (6 atoms, 45 k-points) to 10 s (12 atoms, 12 k-points) on 4 vCPUs (Intel Xeon), summing to 30 s.", "r²SCAN+U relaxation, 3 runs (6 atoms, 72 k-points, spin-polarised): from 15 s (5 steps) to 30 s (6 steps) on 4 vCPUs (Intel Xeon), summing to 64 s.", "r²SCAN+U relaxation, 16 runs (spin-polarised): from 8 s (12 atoms, 36 k-points, 2 steps) to 50 s (24 atoms, 18 k-points, 10 steps) on 16 vCPUs (Intel Xeon), summing to 5.7 min.", "r²SCAN+U single point with band energies, 3 runs (12 atoms, 192 k-points, spin-polarised): from 12 s (bands at 15 k-points) to 23 s (bands at 87 k-points) on 16 vCPUs (Intel Xeon), summing to 51 s.", "Together these used 2.7 vCPU-hours."]}}